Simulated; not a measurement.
{"formula": "NiPt6Ag", "space_group": "P4/mmm", "property": "magnetic moments under pressure", "method": {"name": "r²SCAN, from cells of slightly less and more volume with the shape and atoms relaxed, at 0 K", "program": "dft", "known_error": "In our tests of r²SCAN on three strongly magnetic metals, the net moment's fall with pressure was within 12% of the measured one in two of them, but three times too small in YFe₂, and in 29 crystals whose d ln m/d ln V was 1 or more, another meta-GGA found no magnetic order in half, and typically differed by a factor of two in the rest."}, "notes": ["The values leave out spin–orbit coupling.", "The remaining notes are on the crystal's structure and ground state.", "r²SCAN can give a metal moments that are too large, or that the real one lacks, and can choose the wrong order."], "caution": "Some of these results are doubtful; see the notes after them.", "values": {"log_moment_slope_with_log_volume": 0.87, "hydrostatic_bulk_modulus_GPa": 235}, "structure": {"cell": {"a": 3.918, "c": 7.8}, "sites": [["Ni", "1a", 0, 0, 0], ["Pt", "1c", 0.5, 0.5, 0], ["Pt", "1d", 0.5, 0.5, 0.5], ["Pt", "4i", 0, 0.5, 0.239], ["Ag", "1b", 0, 0, 0.5]], "relaxed_in": "r²SCAN", "starting_structure": "a calculated one from the Alexandria database"}, "ground_state": {"method": "r²SCAN", "program": "dft", "energy_above_hull_meV_per_atom": 33, "magnetic_order": "antiferromagnetic"}, "notes_on_the_results": {"notes": ["With 2% less and more volume (steps of 0.02 in ln V), and the shape and atoms relaxed, in the same magnetic order, the pressure changes by +4.95 and −4.43 GPa, which is a bulk modulus of 235 GPa. Each 1% of volume changes a by 0.33% and c by 0.33%.", "The integral of the spin density's size, which is 0.18 μB per atom, changes by −1.81% when squeezed and by +1.69% when stretched, so d ln m/d ln V is 0.87.", "Its elastic constants didn't settle whether the structure is mechanically stable, and these results are for it with its symmetry kept."]}, "run_times": {"this_property": ["r²SCAN relaxation in a fixed cell, 5 runs (16 atoms, 392 k-points, spin-polarised): from 20 s (1 step) to 49 s (3 steps) on 16 vCPUs, summing to 2.9 min."]}}